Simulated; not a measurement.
{"series": "The ions of TiFₙ(NH2), in the gas", "what_changes": "the number of F ligands, n", "about": "These values are gathered from the members' own records, and the series may have further members that aren't given here. A pair of members is compared in the methods that have both. The methods disagree on it if two put it in opposite orders, each by more than any stated margin, and it's otherwise too close to tell if one is within that margin. Signs are counted likewise. A percentage is null where the mean size is within the margin. Agreement between methods doesn't show that they're right.", "quantities": [{"quantity": "the vertical ionisation energy, in eV", "methods_and_checks": ["Single points in PySCF, in a triple-zeta basis with diffuse functions (quadruple zeta for CCSD(T)), on ωB97X-D3(BJ) structures, with a shared spin–orbit shift and, unless the value is vertical, zero-point energy. A member may never have been made. The check that follows covers only the members that are marked as within it. On 24 measured vertical ionisation energies of transition metals' compounds (d⁰ and d¹⁰ halides and oxides, metallocenes and two carbonyls), ωB97M-V is off by a mean of 0.22 eV (2.3%), which passes the limit of 5% that was set beforehand, as do its trends."], "members": [{"member": "Ti(NH2)", "ωB97M-V": 6.18, "PBE0-D3(BJ)": 6.33, "r²SCAN-D4": 6.42, "B2GP-PLYP-D3(BJ)": 6.23, "CCSD(T)": 6.3}, {"member": "TiF(NH2)", "ωB97M-V": 7.16, "PBE0-D3(BJ)": 7.21, "r²SCAN-D4": 7.19, "B2GP-PLYP-D3(BJ)": 7.18, "CCSD(T)": 7.2}, {"member": "TiF2(NH2)", "note": "CCSD(T) is unsure, since its triples move it by 0.61 eV for this value.", "ωB97M-V": 8.49, "PBE0-D3(BJ)": 8.41, "r²SCAN-D4": 8.09, "B2GP-PLYP-D3(BJ)": 8.23, "CCSD(T)": 8.28}, {"member": "TiF3(NH2)", "ωB97M-V": 10.9, "PBE0-D3(BJ)": 10.8, "r²SCAN-D4": 10.65, "B2GP-PLYP-D3(BJ)": 10.86, "CCSD(T)": 10.94}], "agreement": {"margin": 0.05, "all methods": {"on_each_member's_sign": {"agree": 4, "disagree": 0}, "on_each_pair's_order": {"agree": 6, "disagree": 0}}, "PBE0-D3(BJ) against ωB97M-V": {"on_each_member's_sign": {"agree": 4, "disagree": 0}, "on_each_pair's_order": {"agree": 6, "disagree": 0}, "mean_difference": 0.005, "mean_absolute_difference_as_percent_of_the_mean_size": 1.2, "mean_absolute_difference_in_changes_between_members_as_percent_of_their_mean_size": 5.7}, "r²SCAN-D4 against ωB97M-V": {"on_each_member's_sign": {"agree": 4, "disagree": 0}, "on_each_pair's_order": {"agree": 6, "disagree": 0}, "mean_difference": -0.095, "mean_absolute_difference_as_percent_of_the_mean_size": 2.8, "mean_absolute_difference_in_changes_between_members_as_percent_of_their_mean_size": 14.2}, "B2GP-PLYP-D3(BJ) against ωB97M-V": {"on_each_member's_sign": {"agree": 4, "disagree": 0}, "on_each_pair's_order": {"agree": 6, "disagree": 0}, "mean_difference": -0.0575, "mean_absolute_difference_as_percent_of_the_mean_size": 1.1, "mean_absolute_difference_in_changes_between_members_as_percent_of_their_mean_size": 6.4}, "CCSD(T) against ωB97M-V": {"on_each_member's_sign": {"agree": 4, "disagree": 0}, "on_each_pair's_order": {"agree": 6, "disagree": 0}, "mean_difference": -0.0025, "mean_absolute_difference_as_percent_of_the_mean_size": 1.3, "mean_absolute_difference_in_changes_between_members_as_percent_of_their_mean_size": 6.4}}}, {"quantity": "the adiabatic ionisation energy, in eV", "methods_and_checks": ["Single points in PySCF, in a triple-zeta basis with diffuse functions (quadruple zeta for CCSD(T)), on ωB97X-D3(BJ) structures, with a shared spin–orbit shift and, unless the value is vertical, zero-point energy. A member may never have been made. Each ion has the lowest form that any start reached. Other isomers weren't searched for, and may lie lower. The check that follows covers only the members that are marked as within it. On 23 measured adiabatic ionisation energies of transition metals' compounds (small oxides, carbonyls, Cp compounds and three monofluorides), ωB97M-V is off by a mean of 0.22 eV (2.9%), which passes the limit of 5% that was set beforehand, as do its trends."], "members": [{"member": "Ti(NH2)", "ωB97M-V": 6.16, "PBE0-D3(BJ)": 6.3, "r²SCAN-D4": 6.4, "B2GP-PLYP-D3(BJ)": 6.22, "CCSD(T)": 6.29}, {"member": "TiF(NH2)", "ωB97M-V": 6.99, "PBE0-D3(BJ)": 7.01, "r²SCAN-D4": 7.01, "B2GP-PLYP-D3(BJ)": 7.02, "CCSD(T)": 7.04}, {"member": "TiF2(NH2)", "ωB97M-V": 8.22, "PBE0-D3(BJ)": 8.12, "r²SCAN-D4": 7.88, "B2GP-PLYP-D3(BJ)": 8.05, "CCSD(T)": 8.11}, {"member": "TiF3(NH2)", "ωB97M-V": 10.13, "PBE0-D3(BJ)": 10.04, "r²SCAN-D4": 9.96, "B2GP-PLYP-D3(BJ)": 10.1, "CCSD(T)": 10.18}], "agreement": {"margin": 0.05, "all methods": {"on_each_member's_sign": {"agree": 4, "disagree": 0}, "on_each_pair's_order": {"agree": 6, "disagree": 0}}, "PBE0-D3(BJ) against ωB97M-V": {"on_each_member's_sign": {"agree": 4, "disagree": 0}, "on_each_pair's_order": {"agree": 6, "disagree": 0}, "mean_difference": -0.0075, "mean_absolute_difference_as_percent_of_the_mean_size": 1.1, "mean_absolute_difference_in_changes_between_members_as_percent_of_their_mean_size": 6.3}, "r²SCAN-D4 against ωB97M-V": {"on_each_member's_sign": {"agree": 4, "disagree": 0}, "on_each_pair's_order": {"agree": 6, "disagree": 0}, "mean_difference": -0.0625, "mean_absolute_difference_as_percent_of_the_mean_size": 2.4, "mean_absolute_difference_in_changes_between_members_as_percent_of_their_mean_size": 14.7}, "B2GP-PLYP-D3(BJ) against ωB97M-V": {"on_each_member's_sign": {"agree": 4, "disagree": 0}, "on_each_pair's_order": {"agree": 6, "disagree": 0}, "mean_difference": -0.0275, "mean_absolute_difference_as_percent_of_the_mean_size": 0.9, "mean_absolute_difference_in_changes_between_members_as_percent_of_their_mean_size": 5.7}, "CCSD(T) against ωB97M-V": {"on_each_member's_sign": {"agree": 4, "disagree": 0}, "on_each_pair's_order": {"agree": 6, "disagree": 0}, "mean_difference": 0.03, "mean_absolute_difference_as_percent_of_the_mean_size": 1.1, "mean_absolute_difference_in_changes_between_members_as_percent_of_their_mean_size": 5.5}}}, {"quantity": "the adiabatic electron affinity, in eV", "methods_and_checks": ["Single points in PySCF, in a triple-zeta basis with diffuse functions (quadruple zeta for CCSD(T)), on ωB97X-D3(BJ) structures, with a shared spin–orbit shift and, unless the value is vertical, zero-point energy. A member may never have been made. Each ion has the lowest form that any start reached. Other isomers weren't searched for, and may lie lower. The check that follows covers only the members that are marked as within it. On 36 measured adiabatic electron affinities of transition metals' compounds (mostly oxides and carbonyls, with only two halides), ωB97M-V is off by a mean of 0.20 eV (9.8%), which passes the limit of 12% that was set beforehand, as do its trends."], "members": [{"member": "Ti(NH2)", "ωB97M-V": 0.73, "PBE0-D3(BJ)": 0.56, "r²SCAN-D4": 0.48, "B2GP-PLYP-D3(BJ)": 0.68, "CCSD(T)": 0.86}, {"member": "TiF(NH2)", "note": "In the reference determinant of CCSD(T), TiF(NH2)⁻ is a mixture of spins (⟨S²⟩ is 0.97, against 0.75 for a pure doublet), which makes CCSD(T) and B2GP-PLYP-D3(BJ) less sure.", "ωB97M-V": 0.7, "PBE0-D3(BJ)": 0.55, "r²SCAN-D4": 0.5, "B2GP-PLYP-D3(BJ)": 0.55, "CCSD(T)": 0.79}, {"member": "TiF2(NH2)", "note": "The methods disagree on the spin of TiF2(NH2)⁻: the triplet is lower in PBE0-D3(BJ) and B2GP-PLYP-D3(BJ), by up to 0.12 eV. The relaxed TiF2(NH2)⁻ is taken as the singlet in every method. In ωB97M-V, TiF2(NH2)⁻ is a mixture of spins (⟨S²⟩ is 0.35, against 0.00 for a pure singlet), and no energy is corrected for that.", "ωB97M-V": 0.53, "PBE0-D3(BJ)": 0.41, "r²SCAN-D4": 0.41, "B2GP-PLYP-D3(BJ)": 0.39, "CCSD(T)": 0.48}, {"member": "TiF3(NH2)", "ωB97M-V": 1.29, "PBE0-D3(BJ)": 1.1, "r²SCAN-D4": 0.7, "B2GP-PLYP-D3(BJ)": 1.14, "CCSD(T)": 1.17}], "agreement": {"margin": 0.05, "all methods": {"on_each_member's_sign": {"agree": 4, "disagree": 0}, "on_each_pair's_order": {"agree": 5, "disagree": 0, "too_close_to_tell": 1}}, "PBE0-D3(BJ) against ωB97M-V": {"on_each_member's_sign": {"agree": 4, "disagree": 0}, "on_each_pair's_order": {"agree": 5, "disagree": 0, "too_close_to_tell": 1}, "mean_difference": -0.157, "mean_absolute_difference_as_percent_of_the_mean_size": 19.4, "mean_absolute_difference_in_changes_between_members_as_percent_of_their_mean_size": 10.0}, "r²SCAN-D4 against ωB97M-V": {"on_each_member's_sign": {"agree": 4, "disagree": 0}, "on_each_pair's_order": {"agree": 5, "disagree": 0, "too_close_to_tell": 1}, "mean_difference": -0.29, "mean_absolute_difference_as_percent_of_the_mean_size": 35.7, "mean_absolute_difference_in_changes_between_members_as_percent_of_their_mean_size": 63.2}, "B2GP-PLYP-D3(BJ) against ωB97M-V": {"on_each_member's_sign": {"agree": 4, "disagree": 0}, "on_each_pair's_order": {"agree": 5, "disagree": 0, "too_close_to_tell": 1}, "mean_difference": -0.122, "mean_absolute_difference_as_percent_of_the_mean_size": 15.1, "mean_absolute_difference_in_changes_between_members_as_percent_of_their_mean_size": 13.4}, "CCSD(T) against ωB97M-V": {"on_each_member's_sign": {"agree": 4, "disagree": 0}, "on_each_pair's_order": {"agree": 5, "disagree": 0, "too_close_to_tell": 1}, "mean_difference": 0.0125, "mean_absolute_difference_as_percent_of_the_mean_size": 12.0, "mean_absolute_difference_in_changes_between_members_as_percent_of_their_mean_size": 38.5}}}, {"quantity": "the peak of the total cross section for ionisation by electrons, in Å²", "methods_and_checks": ["The binary-encounter-Bethe (BEB) model, on PySCF's Hartree–Fock orbitals with its threshold moved to DFT's ionisation energy, or on G₀W₀'s levels from ωB97X-D3(BJ). Both have core potentials beyond Ne. On 1 measured peak cross section of a transition metal's compound, BEB on Hartree–Fock's levels is off by 0.30 Å² (2.0%), but that is too few to judge."], "members": [{"member": "Ti(NH2)", "BEB on Hartree–Fock's levels": 7.49, "BEB on G₀W₀'s levels": 8.58}, {"member": "TiF(NH2)", "BEB on Hartree–Fock's levels": 7.14, "BEB on G₀W₀'s levels": 8.38}, {"member": "TiF2(NH2)", "BEB on Hartree–Fock's levels": 7.41, "BEB on G₀W₀'s levels": 8.69}, {"member": "TiF3(NH2)", "BEB on Hartree–Fock's levels": 7.81, "BEB on G₀W₀'s levels": 9.38}], "agreement": {"BEB on G₀W₀'s levels against BEB on Hartree–Fock's levels": {"on_each_member's_sign": {"agree": 4, "disagree": 0}, "on_each_pair's_order": {"agree": 5, "disagree": 1}, "mean_difference": 1.3, "mean_absolute_difference_as_percent_of_the_mean_size": 17.4, "mean_absolute_difference_in_changes_between_members_as_percent_of_their_mean_size": 70.8}}}, {"quantity": "the mean static electronic polarisability, in Å³", "methods_and_checks": ["ωB97M-V without its VV10 term, in PySCF, with all electrons in x2c-TZVPPall and diffuse functions. The polarisability is the electronic part alone, from the dipole in small static fields. The check that follows covers only the members that are marked as within it. On 16 measured polarisabilities (of hydrides, halides, three metallocenes and OsO4), ωB97M-V is off by a mean of 0.31 Å³ (3.6%), which passes the limit of 6% that was set beforehand, as do its trends."], "members": [{"member": "Ti(NH2)", "ωB97M-V": 16.2}, {"member": "TiF(NH2)", "ωB97M-V": 9.74}, {"member": "TiF2(NH2)", "ωB97M-V": 6.51}, {"member": "TiF3(NH2)", "ωB97M-V": 6.47}]}]}